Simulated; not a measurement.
{"formula": "W3MoTe6Se2", "space_group": "P-6m2", "property": "lattice thermal conductivity", "of": {"temperature_K": 300}, "method": {"name": "the phonons' Boltzmann equation with three-phonon, four-phonon and isotope scattering, and wave-like tunnelling between branches, on forces from r²SCAN+rVV10", "program": "The DFT code, phono3py 4.13 and FourPhonon 1.3, with our own scripts for the force constants", "known_error": "In our test of r²SCAN+rVV10 near 300 K on 14 crystals of layers or chains, and none of molecules, it was typically a factor of 1.4 from the measured value, and mostly too high."}, "notes": ["W and Mo are ordered here on sites with like surroundings, over which a real sample may mix them at random. The conductivity is the ordered model's. Scattering by disorder is left out, so the disordered alloy's may be several times lower, above all where it mixes unlike masses.", "The conductivity is a mean over directions, for the perfect lattice as it is at 0 K, whether or not that survives to this temperature.", "The force constants were fitted to the forces in 90 randomly displaced supercells, with Born charges found by perturbation theory with r²SCAN.", "Across weak bonds the value is the least sure: in three layered crystals, other random supercells moved it by 11 to 24%, and the ratio of the best direction to the worst by up to 37%.", "The strongest bonds set the cubic forces' share, which says little of a loosely held atom.", "The carriers' medians are weighted by the heat that each mode carries, and that of the free path needn't be the product of the other two. These medians follow whichever modes still carry the heat, so more scattering can raise them.", "The carriers' speed along a direction is only its part that way, and the figures that name no direction are of the mean.", "Branches are counted from the lowest at each wavevector.", "The phonons' mesh has 675 wavevectors, and a listed mode's share of the heat is that of all its equivalent wavevectors together. The modes nearest Γ also stand for the longer waves that the mesh misses, so their shares, and those of the lowest frequencies, depend on the mesh.", "The grains' walls are taken to scatter every phonon. The values by axis within one grain include tunnelling.", "An element's sites are numbered in the order in which the structure lists them.", "Wavevectors q are in the reciprocal axes of the conventional cell.", "The values leave out spin–orbit coupling.", "The remaining notes are on the crystal's structure and ground state.", "The ground state's two gaps alone don't show whether spin–orbit coupling has inverted the bands.", "With spin–orbit coupling a gap in r²SCAN+rVV10 is usually too narrow, unless the bands are inverted, so it needn't be nearer the real one than the gap without."], "caution": "Some of these results are doubtful; see the notes after them.", "values": {"conductivity_W_per_m_K": 21, "conductivity_by_axis_W_per_m_K": {"a": 32, "b": 32, "c": 1.1}, "isotopically_pure_conductivity_W_per_m_K": 23, "conductivity_in_100_nm_grains_W_per_m_K": 9.7, "conductivity_by_axis_within_one_100_nm_grain_W_per_m_K": {"a": 14, "b": 14, "c": 0.34}, "frequency_below_which_heat_is_carried_in_100_nm_grains_cm-1": {"50%": 67, "90%": 103}, "percent_of_heat_by_the_lowest_three_branches_in_100_nm_grains": 24, "lattice_thermal_diffusivity_mm2_per_s": 13, "isochoric_heat_capacity_MJ_per_m3_K": 1.61, "heat_carriers": {"median_free_path_nm": 130, "median_speed_km_per_s": 2.2, "median_lifetime_ps": 50, "percent_of_heat_capacity_that_carries_half_the_heat": 3.4}, "heat_carriers_along_the_best_direction": {"median_speed_km_per_s": 1.9, "median_lifetime_ps": 49, "percent_of_heat_capacity_that_carries_half_the_heat": 2.2}, "heat_carriers_along_the_worst_direction": {"median_speed_km_per_s": 1.2, "median_lifetime_ps": 160, "percent_of_heat_capacity_that_carries_half_the_heat": 0.1}, "frequency_below_which_heat_is_carried_cm-1": {"50%": 54, "90%": 93}, "percent_of_heat_by_frequency_cm-1": {"0 to 20": 5, "20 to 40": 29, "40 to 60": 25, "60 to 80": 24, "80 to 100": 12, "100 to 120": 3, "over 120": 3}, "percent_of_heat_by_branch": {"1": 8, "2": 8, "3": 8, "4": 8, "5": 6, "6": 6, "7 to 36": 55}, "modes_that_carry_the_most_heat": [{"branch": 8, "at": "q = (1/15, 0, 1/3)", "equivalent_wavevectors": 12, "frequency_cm-1": 31, "speed_km_per_s": 3.5, "lifetime_ps": 130, "percent_of_heat": 3.6}, {"branch": 8, "at": "q = (1/15, 0, 0)", "equivalent_wavevectors": 6, "frequency_cm-1": 30, "speed_km_per_s": 3.9, "lifetime_ps": 140, "percent_of_heat": 2.9}, {"branch": 3, "at": "q = (1/15, 0, 1/3)", "equivalent_wavevectors": 12, "frequency_cm-1": 21, "speed_km_per_s": 2.5, "lifetime_ps": 180, "percent_of_heat": 2.3}, {"branch": 9, "at": "q = (1/15, 1/15, 1/3)", "equivalent_wavevectors": 12, "frequency_cm-1": 50, "speed_km_per_s": 3.2, "lifetime_ps": 89, "percent_of_heat": 1.6}, {"branch": 2, "at": "q = (1/15, 0, 0)", "equivalent_wavevectors": 6, "frequency_cm-1": 20, "speed_km_per_s": 2.6, "lifetime_ps": 200, "percent_of_heat": 1.6}, {"branch": 11, "at": "q = (2/15, 1/15, 1/3)", "equivalent_wavevectors": 24, "frequency_cm-1": 75, "speed_km_per_s": 2.9, "lifetime_ps": 53, "percent_of_heat": 1.5}, {"branch": 12, "at": "q = (1/15, 0, 1/3)", "equivalent_wavevectors": 12, "frequency_cm-1": 38, "speed_km_per_s": 3.2, "lifetime_ps": 82, "percent_of_heat": 1.4}, {"branch": 11, "at": "q = (1/15, 0, 1/3)", "equivalent_wavevectors": 12, "frequency_cm-1": 36, "speed_km_per_s": 3.1, "lifetime_ps": 87, "percent_of_heat": 1.4}], "heat_capacity_weighted_anharmonic_linewidth_percent_of_frequency": 0.32, "cubic_forces_at_classical_thermal_displacements_percent_of_harmonic": 14, "four_phonon_percent_of_heat_carrying_phonons_scattering": 3, "tunnelling_percent_of_conductivity": 0}, "structure": {"cell": {"a": 3.474, "c": 27.927}, "sites": [["W", "1a", 0, 0, 0], ["W", "2h", "1/3", "2/3", 0.2433], ["Mo", "1b", 0, 0, 0.5], ["Te", "2g", 0, 0, 0.178], ["Te", "2g", 0, 0, 0.3087], ["Te", "2h", "1/3", "2/3", 0.4348], ["Se", "2h", "1/3", "2/3", 0.0576]], "relaxed_in": "r²SCAN+rVV10", "starting_structure": "a calculated one from the Alexandria database"}, "ground_state": {"method": "r²SCAN+rVV10", "program": "dft", "energy_above_hull_meV_per_atom": 41, "magnetic_order": "none"}, "notes_on_the_results": {"notes": ["The conductivity would be 4% higher without four-phonon scattering, and 11% lower in the relaxation-time approximation.", "Our own correction for the longest sound waves, which phono3py's mesh samples poorly, gives 6% of the conductivity.", "By the fitted force constants, the lowest optical mode at Γ is 15 cm⁻¹, moving the atoms mostly perpendicular to c, with 58% of its kinetic energy on Te (29% on Te1 and 29% on Te2) and 42% on W (42% on W2); and the lowest mode of the waves that double the cell, at A, is 8 cm⁻¹, moving the atoms mostly perpendicular to c, with 64% of its kinetic energy on Te (29% on Te3 and 18% on Te2), 25% on W (25% on W2) and 11% on Mo. Under 40 cm⁻¹ the fit can be off by tens of cm⁻¹, and can hide a weak instability. A mode can be low because its atoms are heavy, so these shares needn't show which atom is held most loosely.", "In its harmonic spectrum, by frozen waves, a mode at Γ or on the zone's boundary is too soft, beside the calculation's noise, to be sure of its frequency or that it's real.", "The remaining notes are on the crystal's structure and ground state.", "In r²SCAN+rVV10, a gap as narrow as this crystal's is often half the real one, or less."]}, "run_times": {"this_property": ["Drawing of randomly displaced supercells: 2 s on 4 vCPUs (AMD EPYC).", "r²SCAN+rVV10 single point, 94 runs: from 14 s (36 atoms, 9 k-points) to 91 s (60 atoms, 10 k-points) on 16 vCPUs (Intel Xeon), summing to 60 min.", "r²SCAN DFPT permittivity and Born charges with their ground state (12 atoms, 242 k-points, 648-point k-mesh for the density and further k-points of its own for the field's response): 2.3 min on 16 vCPUs (Intel Xeon).", "phono3py and FourPhonon, phonon Boltzmann transport with three-phonon scattering and randomly sampled four-phonon processes, after a fit of force constants to given forces (12 atoms, 675 three-phonon q-points): 3.0 min on 16 vCPUs (Intel Xeon).", "Together these used 17 vCPU-hours."]}}